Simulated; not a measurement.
{"formula": "Y5Cu2Te", "space_group": "I4/mcm", "property": "Bader charges", "method": {"name": "r²SCAN, with Bader's analysis of an all-electron density by linearised augmented plane waves (LAPW), on the structure that was relaxed by PAW", "program": "The DFT code, after a first analysis in the DFT code", "known_error": "LAPW is used since a first analysis by PAW showed a very flat density between the atoms. There a small change of the density can create, remove or multiply the electrons outside the atoms, and the DFT code warns that even a small error or strain can change an atom's charge by over 1 e. We give no figure for LAPW's own error, and these values are for one functional, one volume and one k-mesh, and for its default basis. A larger basis can still change or remove a faint maximum."}, "notes": ["Sites are numbered by element in the order of the structure's list, and are given only where an element's atoms differ by 0.05 e or more.", "A Bader charge is not an oxidation state: in a salt it's usually smaller, and in an alloy it also counts how the atoms share the space.", "Our own script averages the atoms' charges, and gives any maximum of the density on a bond between two like atoms of a non-metal or metalloid to those atoms.", "Electrons between the atoms, as in an electride, count as an atom's unless the density has a maximum there.", "The values leave out spin–orbit coupling."], "values": {"mean_charges_e": {"Y": 1.31, "Cu": -2.23, "Te": -1.84}, "charges_of_unlike_sites_e": {"Y1": 1.44, "Y2": 1.27}, "mean_basin_volumes_Å3": {"Y": 19.7, "Cu": 30.7, "Te": 40.8}, "electrons_outside_the_atoms_per_formula_unit": 0.23}, "structure": {"cell": {"a": 7.982, "c": 12.758}, "sites": [["Y", "4c", 0, 0, 0], ["Y", "16l", 0.1532, 0.6532, 0.1384], ["Cu", "8h", 0.3662, 0.8662, 0], ["Te", "4a", 0, 0, 0.25]], "relaxed_in": "r²SCAN", "starting_structure": "a calculated one from the Alexandria database"}, "ground_state": {"method": "r²SCAN", "program": "dft", "energy_above_hull_meV_per_atom": 13, "magnetic_order": "none"}, "notes_on_the_results": {"notes": ["The density has maxima away from the nuclei, whose 0.23 electrons per formula unit belong to no atom.", "Those maxima are faint: on the way to a nearby nucleus the density falls by at most 0.77%. The charges of a formula unit's atoms add up to the electrons outside the atoms, and so depend on them too.", "No other run in this record confirms LAPW's figures."]}, "run_times": {"this_property": ["r²SCAN single point with Bader charges (16 atoms, 245 k-points): 53 s on 4 vCPUs (AMD EPYC).", "r²SCAN all-electron LAPW single point with Bader charges (16 atoms, 245 k-points): 4.3 min on 4 vCPUs (Intel Xeon).", "Together these used 21 vCPU-minutes."]}}